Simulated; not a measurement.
{"formula": "K2NaNpBr6", "space_group": "P2_1/c", "property": "magnetic ordering temperature, exchange couplings and magnons", "method": {"name": "r²SCAN+U (U = 1 eV on Np) fit to collinear orders' energies, with a classical Monte Carlo", "program": "The DFT code and UppASD 6.0.2", "known_error": "Our tests had too few crystals with such spins to give its error."}, "notes": ["These values belong to the calculated collinear order, which may well not be the real one, and another order would have others.", "The couplings are from the energies of collinear orders, with the relaxed crystal held. 13 runs were made, in cells of up to 40 atoms. The k-meshes have 8 to 18 points.", "The Curie–Weiss temperature is much rougher than an ordering temperature, and can have the wrong sign where couplings compete.", "With the same couplings, quantum spins S would have mean-field and Curie–Weiss temperatures (S + 1)/S times as large as these classical ones.", "With a U the couplings and magnons may still be too strong. Classical spins order too low, which can hide that in the temperature.", "The remaining notes are on the crystal's structure and ground state.", "The ground state's moments on neptunium are the spins alone, without the orbital moments that spin–orbit coupling brings. The real moments on neptunium, and their order, may be quite different, or they may vanish.", "With spin–orbit coupling a gap in r²SCAN+U is usually too narrow, so it needn't be nearer the real one than the gap without.", "r²SCAN+U can choose the wrong magnetic order, or give one to a crystal that really has none."], "caution": "Some of these results are doubtful; see the notes after them.", "values": {"curie_temperature_K": null}, "structure": {"cell": {"a": 7.598, "b": 8.188, "c": 13.31, "beta": 123.88}, "sites": [["K", "4e", 0.2165, 0.0841, 0.7484], ["Na", "2a", 0, 0, 0], ["Np", "2d", 0.5, 0, 0.5], ["Br", "4e", 0.1316, 0.1917, 0.4403], ["Br", "4e", 0.2594, 0.6983, 0.4423], ["Br", "4e", 0.3694, 0.0383, 0.2508]], "relaxed_in": "r²SCAN+U (U = 1 eV on Np)", "starting_structure": "a calculated one from the Alexandria database"}, "ground_state": {"method": "r²SCAN+U", "program": "dft", "energy_above_hull_meV_per_atom": 21, "magnetic_order": "ferromagnetic", "kind_of_order_is_decided_in_this_method": false}, "notes_on_the_results": {"notes": ["Because of the f moments of Np, none of the figures below is given as a value.", "They are fitted to E = −Σ J e·e over pairs of unit vectors, so a positive J favours parallel spins. There are 4 couplings, out to 8.2 Å, which take in those of longer bonds. The fit misses the energies by 0.00 meV per spin, where those energies span 0.08 meV per spin. The spins are Np 4.0 μB, by the orders' net moments. Spin–orbit coupling is left out, and the functional describes the f moments of Np badly, so what follows may be far from the truth.", "The chief couplings in meV, each with the first atom's number of such neighbours: Np–Np +0.01 (2 at 7.60 Å), +0.01 (4 at 7.81 Å), +0.01 (4 at 7.90 Å), +0.01 (2 at 8.19 Å).", "All of one atom's couplings add up to: Np +0.11 meV.", "In the model this order is stable against every small turn, so no spiral, canting or other order lies lower.", "In a classical Monte Carlo (UppASD) it orders at 0.34 K, against 0.43 K in mean field. The Curie–Weiss temperature is +0.43 K for these classical spins.", "Magnons, by UppASD's linear spin-wave theory without anisotropy: their band is 0.08 meV wide, and the stiffness D of ħω = Dq² is 0.57 meV Å², the geometric mean of three principal values that run from 0.42 to 0.78. That is an exchange stiffness A of 0.00 pJ/m.", "The remaining notes are on the crystal's structure and ground state.", "The magnetic order is undecided, since the lowest states are too close to rank with confidence. The spins lie 7.6 Å or more apart and hardly couple, so they would be paramagnetic at all but the lowest temperatures."]}, "run_times": {"this_property": ["r²SCAN+U single point, 13 runs (spin-polarised): from 28 s (20 atoms, 18 k-points) to 97 s (40 atoms, 8 k-points) on 16 vCPUs, summing to 13 min.", "UppASD, classical Heisenberg Monte Carlo temperature scan with the model's ground state and spin waves (2 spins and 12 couplings per cell, supercells of some thousands of spins): 18 s on 16 vCPUs (AMD EPYC).", "Together these used 3.5 vCPU-hours."]}}